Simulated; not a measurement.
{"formula": "NbCrB4", "space_group": "Immm", "property": "Bader charges", "method": {"name": "r²SCAN, with Bader's analysis of the density", "program": "our DFT code", "known_error": "In our tests on over 100 crystals, our DFT code's and VASP's mean charges of an element differed by 0.01 e in the median, and by about 0.3 e at most, in perchlorates, where our DFT code's match a calculation with all the electrons."}, "notes": ["A Bader charge is not an oxidation state: in a salt it's usually smaller, and in an alloy it also counts how the atoms share the space.", "Our own script averages the atoms' charges, and gives any maximum of the density on a bond between two like atoms of a non-metal or metalloid to those atoms.", "Electrons between the atoms, as in an electride, count as an atom's unless the density has a maximum there.", "The remaining notes are on the crystal's structure and ground state.", "r²SCAN puts the magnetic metals Cr, Fe and Co too low in energy beside many of their compounds, so one that has been made can seem unstable, most of all where that element is among its competing phases.", "r²SCAN can give a metal moments that are too large, or that the real one lacks, and can choose the wrong order."], "caution": "The crystal's structure or ground state is in some doubt; see the notes after the results.", "structure": {"cell": {"a": 3.041, "b": 5.27, "c": 6.533}, "sites": [["Nb", "2a", 0, 0, 0], ["Cr", "2c", 0.5, 0.5, 0], ["B", "8l", 0, 0.3326, 0.2474]], "relaxed_in": "r²SCAN", "starting_structure": "a calculated one from the Open Quantum Materials Database"}, "values": {"mean_charges_e": {"Nb": 1.49, "Cr": 1.09, "B": -0.65}, "mean_basin_volumes_Å3": {"Nb": 11.1, "Cr": 8.9, "B": 8.1}}, "ground_state": {"method": "r²SCAN", "program": "our DFT code", "energy_above_hull_meV_per_atom": 48, "magnetic_order": "antiferromagnetic"}, "notes_on_the_results": {"notes": ["The remaining notes are on the crystal's structure and ground state.", "In its magnetic order, a distortion strains the crystal by up to 0.2%, which is averaged out in the structure that is given."]}, "run_times": {"this_property": ["Our DFT code, r²SCAN single point with Bader charges (12 atoms, 960 k-points, spin-polarised): 33 s on 16 vCPUs (Intel Xeon)."]}}